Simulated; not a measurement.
{"material": "amorphous SiO₂/largely crystalline HfO₂ with an oxide layer of 75% Al and 25% Ho", "family": "dipole layers between amorphous silica and largely crystalline hafnia", "design": {"dopant": "Al", "codopant": "Ho", "share": 25}, "added_cations_1e14_per_cm2": {"Al": 5.44, "Ho": 1.81}, "method": "Learned potentials made this structure. NEP89 quenched the two films, and PET-MAD relaxed them, and then, with every mass set to 25 u, melted the middle of the stack at 5000 K, held it at 3200 K for 4.5 ps, cooled it to 1400 K in 9 ps and then to 100 K, and relaxed it. r²SCAN in our DFT code at 500 eV (PAW, Γ point, dipole correction) then relaxed it for up to 12 steps, towards 0.12 eV/Å. Atoms tagged 0 stayed where the potentials put them, and those tagged 2 moved as one body. The undoped stacks' and crystalline oxides' values were calculated beforehand in our DFT code, with the same PAW files. A threshold shift is the vacuum step of a blank, which is the same stack with a layer of HfO₂, less this stack's. The learned potential is poor for open 4f shells, so it melted Y in place of Ho, and only the DFT relaxation tells the two apart. There Ho is trivalent, with its 4f electrons held in the core, so their levels are left out of the gap.", "check_against_measurements": "This method missed its check: for six elements, differences between mean shifts were 0.32 V off, where 0.25 was allowed and predicting no change gives 0.44. That supports a large change's direction, and not its size. The other quantities are unchecked. Measured with Al alone, in other stacks: +40 mV for each 10¹⁴/cm² (Suarez-Segovia et al., IEEE Electron Device Letters), and +0.12 V for 0.56 nm of its oxide (Zheng et al., IEEE Transactions on Electron Devices, 2022). No measured shift was compared for Ho.", "limits": "There is no silicon channel, gate metal or fixed charge, and the layer was put at the interface by hand. The potentials have no explicit long-range electrostatics. PET-MAD's energies favour large dipoles more than r²SCAN's do, so it probably exaggerates differences between layers. The slab's free faces can set its gap. The melt's height is fixed by an assumed volume for each oxide, which the added thickness mostly repeats.", "note": "This is one small glass. Its step scatters from glass to glass by 0.6 to 1.2 V, depending on the layer, so only the mean of many is a prediction. A state's shares are as our DFT code divides it among the atoms, and another division would give other shares.", "caution": "Some of these results are doubtful; see the notes after them.", "zero_of_the_shifts": "The blank only adds HfO₂ to HfO₂, which should shift nothing, yet its vacuum step lies 0.26 ± 0.05 V from that of the stack with no layer, for an unknown cause. So the zero of these shifts is unsure by about that much, and those from the blank were mostly more negative than the measured ones.", "threshold_shift_of_all_cells_V": {"mean": 0.084, "standard_error": 0.072, "cells": 127, "mean_from_the_stack_with_no_layer": 0.348}, "r2SCAN": {"vacuum_step_hafnia_less_silica_eV": -1.623, "slab_gap_eV": 3.237, "highest_filled_state_shares": {"O": 0.94, "Si": 0.04, "Hf": 0.0, "Al": 0.0, "Ho": 0.01}, "lowest_empty_state_shares": {"O": 0.47, "Si": 0.0, "Hf": 0.53, "Al": 0.0, "Ho": 0.0}, "threshold_shift_V": -0.052, "largest_force_left_eV_per_angstrom": 0.118, "dopants": {"Al": {"effective_coordination_number": 4.29, "oxygen_bond_angstrom": 1.829, "share_of_its_oxygens_on_Si": 0.48, "share_of_its_oxygens_on_Hf": 0.64}, "Ho": {"effective_coordination_number": 4.97, "oxygen_bond_angstrom": 2.23, "share_of_its_oxygens_on_Si": 0.36, "share_of_its_oxygens_on_Hf": 0.73}}, "Si_O_Si_bridges": 40, "oxygens_on_one_Si": 16, "O_O_bonds": 0}, "structure_from_the_learned_potentials": {"cell_angstrom": [10.5, 10.5, 29.0], "elements": "O O O Si O O O Si Si Si O O O O Si O O O O O O O O O O Si Si O O O Si Si O Si O O Si O O O Si Si Si O Si O O Si O O O O O O O O Si O Si O O Si Si O Si O Si Si O Si O O O Hf O O Hf O O Hf O O O Hf O O Hf Hf Hf O O Hf Hf O O O Hf Hf O O O O O O O Hf O Hf Hf Hf O O O O O O O Hf O O Hf O O Hf O Hf O O O Hf Hf O Hf O O O O O O O O Hf Hf O O O Al O Al Al Ho O Al O Ho O O O O O Al Al O O", "tags": "10011101101011011000001010011010111000100000101001110010001011000011011122122111111212222111221121222212211112121222111122112111111121211222212111111111111111111111", "positions_angstrom": [[6.574, 0.18, 14.74], [8.244, 7.063, 5.44], [1.873, 1.411, 7.259], [2.29, 3.578, 11.499], [3.676, 4.062, 10.796], [2.094, 6.211, 10.45], [1.326, 9.439, 7.528], [7.403, 5.576, 11.446], [10.347, 2.865, 9.851], [7.905, 9.722, 8.735], [5.383, 3.15, 12.908], [9.821, 8.393, 6.718], [8.447, 6.673, 12.072], [1.482, 4.609, 12.488], [4.308, 3.884, 6.648], [1.372, 0.257, 12.077], [5.89, 2.986, 10.226], [9.495, 9.501, 9.065], [7.973, 9.884, 5.524], [5.726, 4.216, 5.925], [7.394, 2.097, 5.792], [3.8, 10.243, 7.753], [7.617, 4.016, 11.85], [7.485, 3.846, 7.841], [7.407, 5.721, 9.806], [7.238, 3.66, 6.229], [0.405, 1.994, 7.008], [9.932, 1.979, 11.136], [6.117, 6.082, 12.382], [1.698, 5.361, 7.995], [5.778, 9.968, 13.597], [2.68, 9.256, 8.376], [1.374, 3.24, 10.19], [1.905, 9.338, 11.457], [7.141, 1.383, 11.916], [7.784, 0.582, 7.854], [1.443, 4.853, 6.464], [3.001, 4.612, 5.954], [2.693, 2.419, 12.523], [8.394, 4.509, 5.45], [8.338, 4.94, 8.699], [3.43, 1.327, 7.649], [1.965, 6.646, 8.934], [0.536, 7.417, 8.991], [7.74, 10.422, 11.61], [4.382, 4.26, 8.252], [9.46, 4.242, 9.703], [0.031, 8.687, 8.121], [7.431, 8.528, 7.697], [2.442, 9.64, 9.944], [4.678, 0.4, 12.949], [5.047, 4.385, 17.286], [0.649, 3.451, 6.372], [0.347, 5.81, 5.661], [7.224, 9.919, 10.158], [4.195, 2.248, 6.561], [9.213, 5.822, 5.976], [9.158, 5.789, 7.603], [6.489, 2.843, 11.726], [9.852, 1.128, 6.128], [6.872, 7.117, 17.263], [10.418, 0.932, 12.329], [8.248, 0.815, 6.301], [3.086, 7.684, 8.315], [8.273, 8.459, 6.281], [10.147, 2.132, 8.404], [3.747, 7.838, 13.571], [4.43, 3.321, 9.582], [3.798, 1.894, 9.121], [8.14, 7.083, 16.164], [0.614, 8.443, 11.547], [6.948, 9.304, 12.546], [9.17, 1.036, 21.284], [5.246, 9.872, 21.985], [6.331, 5.022, 14.912], [3.973, 2.73, 23.183], [5.446, 6.193, 21.672], [7.768, 8.622, 19.042], [9.536, 7.904, 20.848], [4.168, 4.659, 19.085], [3.795, 6.188, 13.69], [8.112, 2.649, 15.662], [1.274, 1.051, 16.971], [2.866, 7.756, 22.929], [9.271, 7.942, 17.021], [1.078, 4.406, 21.49], [5.34, 2.66, 21.642], [7.8, 0.993, 22.821], [0.408, 6.402, 21.472], [5.168, 2.72, 19.534], [2.708, 3.433, 18.101], [8.987, 9.754, 17.903], [2.626, 4.409, 22.792], [3.427, 9.71, 23.378], [8.967, 3.798, 21.003], [7.35, 6.648, 20.723], [0.008, 2.604, 21.749], [1.718, 1.033, 18.842], [6.045, 8.141, 22.474], [6.894, 5.98, 23.17], [3.832, 4.313, 21.147], [6.36, 4.378, 21.265], [8.659, 5.561, 16.315], [8.76, 9.514, 22.783], [1.172, 8.351, 22.02], [4.0, 2.675, 16.631], [7.845, 1.392, 18.815], [5.837, 0.949, 18.858], [8.897, 3.018, 19.126], [8.021, 7.615, 22.344], [3.562, 1.139, 15.26], [9.169, 2.663, 23.302], [9.962, 3.255, 17.501], [1.495, 2.739, 23.355], [1.596, 6.164, 23.233], [1.15, 0.747, 21.814], [2.398, 9.597, 19.067], [8.341, 6.573, 19.032], [7.709, 4.585, 18.563], [2.579, 6.146, 19.027], [10.257, 9.843, 21.221], [3.9, 7.783, 21.271], [10.412, 10.243, 19.231], [7.069, 4.216, 16.496], [6.184, 0.05, 23.56], [2.988, 9.942, 16.518], [5.349, 9.52, 19.635], [0.434, 2.382, 19.721], [1.94, 6.093, 16.203], [3.537, 7.952, 19.202], [2.018, 4.959, 14.454], [6.757, 10.153, 17.34], [7.932, 4.306, 22.668], [7.845, 7.645, 14.71], [6.463, 0.932, 21.256], [10.202, 5.863, 19.405], [3.797, 3.747, 14.728], [6.694, 2.745, 23.151], [9.324, 6.039, 22.68], [3.85, 0.934, 21.307], [4.051, 6.021, 23.191], [10.178, 2.114, 15.744], [2.725, 1.129, 22.953], [3.78, 0.948, 17.911], [3.133, 8.549, 12.265], [0.955, 6.735, 13.984], [5.106, 4.839, 13.728], [9.242, 10.303, 12.103], [7.269, 1.017, 16.077], [1.482, 7.621, 15.439], [1.002, 4.895, 17.749], [2.997, 8.481, 14.868], [6.161, 8.624, 18.073], [5.081, 6.42, 19.52], [0.358, 6.465, 11.775], [5.305, 8.356, 13.831], [1.301, 8.947, 16.545], [10.331, 1.567, 13.809], [1.01, 3.658, 15.498], [5.961, 2.073, 16.874], [3.947, 1.91, 13.586], [7.109, 7.482, 13.167], [4.371, 8.565, 17.433], [9.017, 0.439, 16.317]]}, "structure_after_r2SCAN": {"cell_angstrom": [10.5, 10.5, 29.0], "elements": "O O O Si O O O Si Si Si O O O O Si O O O O O O O O O O Si Si O O O Si Si O Si O O Si O O O Si Si Si O Si O O Si O O O O O O O O Si O Si O O Si Si O Si O Si Si O Si O O O Hf O O Hf O O Hf O O O Hf O O Hf Hf Hf O O Hf Hf O O O Hf Hf O O O O O O O Hf O Hf Hf Hf O O O O O O O Hf O O Hf O O Hf O Hf O O O Hf Hf O Hf O O O O O O O O Hf Hf O O O Al O Al Al Ho O Al O Ho O O O O O Al Al O O", "tags": "10011101101011011000001010011010111000100000101001110010001011000011011122122111111212222111221121222212211112121222111122112111111121211222212111111111111111111111", "positions_angstrom": [[6.369, 0.251, 14.6], [8.244, 7.063, 5.44], [1.873, 1.411, 7.259], [2.235, 3.628, 11.412], [3.661, 4.097, 10.777], [2.08, 6.208, 10.446], [1.326, 9.439, 7.528], [7.319, 5.592, 11.399], [10.342, 2.885, 9.824], [7.905, 9.722, 8.735], [5.29, 3.134, 12.872], [9.821, 8.393, 6.718], [8.346, 6.696, 12.028], [1.362, 4.614, 12.389], [4.308, 3.884, 6.648], [1.315, 0.223, 12.11], [5.878, 3.002, 10.21], [9.495, 9.501, 9.065], [7.973, 9.884, 5.524], [5.726, 4.216, 5.925], [7.394, 2.097, 5.792], [3.8, 10.243, 7.753], [7.549, 4.049, 11.861], [7.485, 3.846, 7.841], [7.373, 5.725, 9.763], [7.238, 3.66, 6.229], [0.405, 1.994, 7.008], [9.943, 1.991, 11.098], [5.996, 6.11, 12.257], [1.698, 5.361, 7.995], [5.641, 9.972, 13.462], [2.68, 9.256, 8.376], [1.371, 3.282, 10.08], [1.824, 9.34, 11.4], [7.106, 1.408, 11.915], [7.784, 0.582, 7.854], [1.443, 4.853, 6.464], [3.001, 4.612, 5.954], [2.592, 2.422, 12.389], [8.394, 4.509, 5.45], [8.338, 4.94, 8.699], [3.43, 1.327, 7.649], [1.965, 6.646, 8.934], [0.536, 7.417, 8.991], [7.685, 10.445, 11.587], [4.382, 4.26, 8.252], [9.446, 4.26, 9.716], [0.031, 8.687, 8.121], [7.431, 8.528, 7.697], [2.396, 9.692, 9.916], [4.542, 0.37, 12.764], [4.814, 4.469, 17.106], [0.649, 3.451, 6.372], [0.347, 5.81, 5.661], [7.191, 9.947, 10.131], [4.195, 2.248, 6.561], [9.213, 5.822, 5.976], [9.158, 5.789, 7.603], [6.441, 2.86, 11.722], [9.852, 1.128, 6.128], [6.652, 7.213, 17.104], [10.368, 0.932, 12.288], [8.248, 0.815, 6.301], [3.086, 7.684, 8.315], [8.273, 8.459, 6.281], [10.147, 2.132, 8.404], [3.635, 7.844, 13.473], [4.416, 3.325, 9.578], [3.798, 1.894, 9.121], [7.954, 7.171, 16.055], [0.524, 8.458, 11.426], [6.86, 9.324, 12.478], [8.891, 1.127, 21.087], [4.967, 9.964, 21.787], [6.17, 5.151, 14.771], [3.693, 2.821, 22.985], [5.166, 6.284, 21.475], [7.47, 8.737, 18.908], [9.262, 7.995, 20.633], [3.917, 4.746, 18.89], [3.657, 6.206, 13.574], [7.889, 2.737, 15.492], [1.036, 1.174, 16.805], [2.587, 7.847, 22.731], [9.039, 8.023, 16.98], [0.799, 4.497, 21.292], [5.06, 2.751, 21.445], [7.521, 1.084, 22.623], [0.129, 6.493, 21.275], [4.907, 2.813, 19.339], [2.466, 3.551, 17.912], [8.688, 9.873, 17.774], [2.347, 4.5, 22.594], [3.148, 9.802, 23.18], [8.69, 3.883, 20.812], [7.081, 6.731, 20.538], [-0.272, 2.695, 21.552], [1.463, 1.11, 18.667], [5.766, 8.232, 22.276], [6.615, 6.072, 22.972], [3.553, 4.404, 20.949], [6.081, 4.47, 21.068], [8.468, 5.651, 16.208], [8.481, 9.605, 22.585], [0.892, 8.442, 21.822], [3.756, 2.77, 16.455], [7.596, 1.492, 18.612], [5.56, 1.037, 18.669], [8.645, 3.119, 18.939], [7.742, 7.706, 22.146], [3.385, 1.175, 15.091], [8.889, 2.754, 23.104], [9.714, 3.379, 17.33], [1.216, 2.83, 23.157], [1.317, 6.256, 23.036], [0.871, 0.838, 21.616], [2.138, 9.656, 18.741], [8.103, 6.683, 18.86], [7.449, 4.675, 18.395], [2.31, 6.226, 18.841], [9.978, 9.934, 21.023], [3.62, 7.874, 21.073], [10.168, 10.339, 19.052], [6.849, 4.294, 16.345], [5.904, 0.141, 23.362], [2.752, 10.01, 16.354], [5.06, 9.615, 19.457], [0.176, 2.466, 19.53], [1.703, 6.201, 16.045], [3.276, 8.015, 19.004], [1.858, 5.021, 14.342], [6.499, 10.246, 17.176], [7.653, 4.398, 22.47], [7.725, 7.74, 14.602], [6.184, 1.023, 21.058], [9.946, 5.927, 19.234], [3.625, 3.826, 14.595], [6.414, 2.837, 22.953], [9.045, 6.13, 22.482], [3.57, 1.025, 21.109], [3.772, 6.112, 22.994], [9.971, 2.201, 15.626], [2.446, 1.22, 22.755], [3.542, 1.048, 17.738], [3.051, 8.531, 12.153], [0.812, 6.786, 13.785], [4.943, 4.864, 13.613], [9.188, 10.313, 12.063], [7.047, 1.119, 15.922], [1.287, 7.71, 15.219], [0.755, 4.998, 17.575], [2.865, 8.504, 14.739], [5.9, 8.708, 17.909], [4.825, 6.522, 19.313], [0.255, 6.48, 11.644], [5.194, 8.358, 13.717], [1.028, 9.084, 16.233], [10.238, 1.603, 13.74], [0.841, 3.731, 15.387], [5.729, 2.177, 16.687], [3.831, 1.861, 13.429], [6.978, 7.504, 13.076], [4.14, 8.624, 17.247], [8.781, 0.533, 16.181]]}, "notes_on_the_results": {"known_limit": "Where our DFT code holds a lanthanide's 4f shell in the core, it uses pslibrary's PAW files with an added f projector. That projector was set by agreement with VASP, so a repeat in VASP isn't wholly independent. "}, "run_times": ["melt and quench of 2 cells with the learned potential PET-MAD, 64 runs (164 atoms): 3,241 to 6,886 s each on 4 vCPUs (AMD EPYC, Intel Xeon).", "r²SCAN relaxation in our DFT code, 128 runs (164 atoms): 120 to 968 s each on 16 vCPUs (AMD EPYC, Intel Xeon).", "HSE06 single point in our DFT code, 4 runs (164 atoms): 566 to 756 s each on 16 vCPUs (AMD EPYC, Intel Xeon)."]}